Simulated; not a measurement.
{"defect": "interstitial O", "stack": "monoclinic ZrO₂(010) between TiN(001) electrodes", "series": ["Interstitial O, in a stack of monoclinic ZrO₂(010) between TiN(001) electrodes, by its depth", "Interstitials in the middle of the oxide, in a stack of monoclinic ZrO₂(010) between TiN(001) electrodes, by the element", "Interstitial O in the middle of the oxide, for monoclinic ZrO₂ between electrodes, by the electrode"], "model": "The clean cell has 288 atoms and an area of 108 Å², with sides of 10.7 and 10.8 Å. It repeats the electrode and the oxide with no vacuum, so it's a shorted capacitor with two interfaces, whose outer planes of metal are 21.6 Å apart. The electrode is 5 atomic planes of rock-salt TiN(001). It's strained by +3.3% and −2.3% in the plane, to fit the oxide, which has r²SCAN's lattice. The oxide has its exact formula, with no further oxygen for the electrode. From interface 1 to 2, its planes of 8 cations have 12, 12, 16, 16, 16, 16, 13 and 11 O atoms before, between and after them. The electrode has drawn O outwards, so that the oxide's outer layers are rebuilt and have O vacancies of their own. The learned potential PET-MAD annealed its faces from 2200 K, with springs that kept the electrode whole and the layers from mixing. r²SCAN took the lowest of 3 such stacks, tried 14 local disturbances on it (none of the last round lowered it by over 0.06 eV), and relaxed its atoms and period. It is one model, and a real interface has many structures. This stack's scavenging energies on an inner site of N are for the electrode's middle plane. ", "method": "Plane-wave PAW DFT, with waves that fade out about a cutoff of 510 eV and end at 561, a shifted 2×2×1 k-mesh and 0.2 eV of Gaussian smearing, extrapolated to none. The meta-GGA r²SCAN and the screened hybrid HSE06 each relaxed all the atoms, and the meta-GGA LAK is a single point on r²SCAN's structures. Each functional's last run had a search for lower electronic states, and a free spin unless a note says otherwise. A hybrid gives the oxide the widest gap of these, and is the least suited to the metal. The learned potential PET-MAD relaxed 41 starts at this site. r²SCAN relaxed 3 of the resulting forms, and then the lowest with its ions moved as for a higher and a lower charge. HSE06 began from r²SCAN's lowest, from any near rival of another charge, and with those moves if a level lay near the Fermi level. Before r²SCAN's lowest form was chosen, another learned potential relaxed 64 distortions of the best so far, which gave no new form to try. The lattice is the clean stack's. Every formation energy includes r²SCAN's step to a 4×4×1 mesh, which is +0.01 eV. The oxide's band edges are its bulk's in the same functional, lined up by the potential at its inner atoms. The cell is neutral, so any charge on the defect comes from the electrodes, whose Fermi level sets it. Every value is for this cell's 9.2 × 10¹³ defects per cm², with no correction to a lone defect. Inside the oxide that density favours smaller charges, lowers a positive defect's levels and raises a negative one's. No value has vibrations or temperature.", "known_errors": "Against 10 measured barriers for electrons, in stacks with stoichiometric interfaces, HSE06 was 1.34 eV off on average (42% of their size), mostly too low. That failed our check, as it did no better between like cases than predicting no change. Against 8 measured barriers for electrons, in stacks with oxidised interfaces, HSE06 was 0.80 eV off on average (25% of their size), mostly too low. That failed our check, as it did no better between like cases than predicting no change. A defect's shift of the barrier had the measured sign in 9 of 9 cases in HSE06, as a median over sites, though 7 of those medians were under 0.1 eV. No formation energy or size of a shift was checked. Where this model's barriers differ from a real gate's, a defect inside the oxide can take another charge there, and its energy differs by about its charge times that. In r²SCAN, doubling the cell's area (at one k-point) lowered the formation energies of charged defects inside the oxide by 0.07 to 0.21 eV in HfO₂ (four cases, averaging 3.5% of their mean size) and by 0.4 to 0.5 eV in SiO₂ (three, 23%). It moved two in amorphous Al₂O₃ by −0.1 and +0.7 eV, the second of which had rebuilt the small cell's glass, and two at an interface by up to 0.06 eV. A harder search, from other random starts, agreed within 0.02 eV in 22 of 23 sampled cases, and lowered one O vacancy in a glass by 1.4 eV (23%). Both used only PET-MAD. Further starts from another learned potential lowered 5 of 50 cases by over 0.1 eV, by a median of 0.4 eV (19%) and up to 4.8, and the method says whether this case had those. No search annealed, so a lower form can still be missed, above all in a glass.", "notes": ["In HSE06 and r²SCAN the bonding also changed over 5 Å from the defect (O262–Zr278), which is particular to this model, and the bands' shifts include that dipole.", "By a continuum model that is good to about a factor of two, with a charge of −2 its periodic copies raise the formation energy by roughly 0.3 eV, against a lone defect's between the same electrodes.", "Only places within 3 to 4 Å of one void were tried."], "conventions": "A formation energy exchanges atoms with O₂ molecules. Edges and peaks count from the Fermi level, and the near atoms' places from the defect, with z rising through the oxide from interface 1 to 2. The barrier runs from the Fermi level to the oxide's conduction edge, and HSE06's is for its own relaxed stack. The bands' shift fades towards a far electrode because the two are shorted. A peak is one in the density of Kohn–Sham states on the oxide's atoms near the defect, between −5 and +2.8 eV, and isn't a charge transition level. An orbital of both spins that lay wholly on those atoms would count as two states. The defect's charge state counts from the clean site, and is inferred from the count of electrons, the spin and the electrode's gain of Bader electrons, where those agree. Other charge states are given if they were found within 0.7 eV in r²SCAN, or 0.35 in HSE06. The electrode's gain is a tenth to four fifths of the charge, since the oxide's polarisation offsets part of it, and its outer layer can take part.", "formation_energy_eV": {"HSE06": -3.66, "LAK": -4.29, "r²SCAN": -4.1}, "inferred_charge_state": {"HSE06": "−2", "LAK": "−2", "r²SCAN": "−2"}, "agreement_of_the_functionals": {"formation_energy": "the same sign in all, with a spread of 0.63 eV, or 16% of its mean size"}, "relaxed_structure": {"HSE06": {"bonds_angstrom": {"O289": {"Zr207": 2.01, "Zr231": 2.09, "Zr227": 2.12}}, "new_bonds_between_host_atoms_angstrom": {"O223–Zr228": 2.37, "O223–Zr251": 2.36, "O223–Zr255": 2.13, "O247–Zr252": 2.45, "O247–Zr279": 2.09, "O262–Zr278": 2.33}, "broken_bonds_angstrom": {"Zr207–O223": 3.77, "O223–Zr227": 3.97, "O247–Zr251": 2.93}, "largest_move_of_a_host_atom_angstrom": {"within 5 Å": 2.61, "beyond": 0.58}, "near_atoms_angstrom": {"O289": [0.0, 0.0, 0.0], "Zr207": [-0.94, 1.1, -1.4], "Zr231": [-0.18, -1.6, 1.33], "Zr227": [1.74, 1.0, 0.66], "O235": [1.63, -0.7, 1.73], "O213": [0.54, 2.45, -0.31], "O223": [-1.75, 1.98], "O211": [-2.68, -0.02, -0.71], "O212": [2.67, -0.02, -0.77], "O199": [-0.97, -2.6], "O219": [-1.34, -2.62, -0.34], "O216": [1.31, -2.64], "O217": [-2.09, 2.44, -0.25], "O243": [0.19, 2.08, 2.62], "O195": [0.31, 1.97, -2.91], "Zr204": [2.6, -1.76, -1.88], "O247": [-0.04, -1.04, 3.53]}}, "r²SCAN": {"bonds_angstrom": {"O289": {"Zr207": 2.02, "Zr231": 2.09, "Zr227": 2.12}}, "new_bonds_between_host_atoms_angstrom": {"O223–Zr228": 2.39, "O223–Zr251": 2.34, "O223–Zr255": 2.13, "O247–Zr252": 2.42, "O247–Zr279": 2.1, "O262–Zr278": 2.3}, "broken_bonds_angstrom": {"Zr207–O223": 3.77, "O223–Zr227": 3.96, "O247–Zr251": 2.94}, "largest_move_of_a_host_atom_angstrom": {"within 5 Å": 2.56, "beyond": 0.56}}}, "other_minima_without_the_electronic_search": {"r²SCAN": [{"eV_higher": 5.52, "bonded_to": "three Zr and one O"}]}, "electrons": {"HSE06": {"oxide_edges_nearest_the_defect_in_the_clean_stack_eV": {"valence": -4.55}, "those_edges_as_the_layer_of_defects_shifts_them_eV": {"valence": -4.24, "conduction": 0.97}, "peaks_that_it_adds_in_that_gap": "none found", "bader_electrons_gained_by_the_electrode": -0.82, "bader_charges": {"O289": -1.33, "Zr207": 2.73, "Zr231": 2.73, "Zr227": 2.7}, "their_changes_from_the_clean_stack": {"Zr207": 0.0, "Zr231": -0.01, "Zr227": 0.0}, "spin_on_the_near_atoms_muB": 0.0, "shift_of_the_oxide's_bands_eV_by_distance_from_that_interface": {"5 Å": 0.23, "8 Å": 0.33, "11 Å": 0.29, "14 Å": 0.19, "17 Å": 0.11}}, "LAK": {"oxide_edges_nearest_the_defect_in_the_clean_stack_eV": {"valence": -3.9}, "those_edges_as_the_layer_of_defects_shifts_them_eV": {"valence": -3.6, "conduction": 0.69}, "peaks_that_it_adds_in_that_gap": "none found", "bader_electrons_gained_by_the_electrode": -0.79, "bader_charges": {"O289": -1.32, "Zr207": 2.72, "Zr231": 2.72, "Zr227": 2.69}, "their_changes_from_the_clean_stack": {"Zr207": 0.0, "Zr231": -0.01, "Zr227": 0.0}, "spin_on_the_near_atoms_muB": 0.0, "shift_of_the_oxide's_bands_eV_by_distance_from_that_interface": {"5 Å": 0.23, "8 Å": 0.32, "11 Å": 0.29, "14 Å": 0.19, "17 Å": 0.12}}, "r²SCAN": {"oxide_edges_nearest_the_defect_in_the_clean_stack_eV": {"valence": -3.79, "conduction": 0.36}, "those_edges_as_the_layer_of_defects_shifts_them_eV": {"valence": -3.48, "conduction": 0.67}, "peaks_that_it_adds_in_that_gap": "none found", "bader_electrons_gained_by_the_electrode": -0.76, "bader_charges": {"O289": -1.3, "Zr207": 2.68, "Zr231": 2.68, "Zr227": 2.66}, "their_changes_from_the_clean_stack": {"Zr207": 0.0, "Zr231": -0.01, "Zr227": 0.0}, "spin_on_the_near_atoms_muB": 0.0, "shift_of_the_oxide's_bands_eV_by_distance_from_that_interface": {"5 Å": 0.23, "8 Å": 0.33, "11 Å": 0.29, "14 Å": 0.19, "17 Å": 0.12}}}, "run_times": ["search of the defect's forms with the learned potential PET-MAD (289 atoms): 586 s on 16 vCPUs (Intel Xeon).", "relaxation with r²SCAN (288 atoms): 156 s on 16 vCPUs (AMD EPYC).", "single point with r²SCAN, 5 runs (288 to 289 atoms): 542 to 1,484 s each on 32 vCPUs (AMD EPYC, AMD EPYC 9755).", "relaxation with r²SCAN, 7 runs (288 to 289 atoms): 339 to 1,767 s each on 32 vCPUs (AMD EPYC, AMD EPYC 9755, Intel Xeon).", "relaxations with a learned potential, and not DFT (289 atoms): 11 s on one shared H100.", "single point with HSE06, 2 runs (288 atoms): 288 to 314 s each on one H200.", "relaxation with HSE06, 2 runs (288 atoms): 78 to 131 s each on one H100.", "relaxation with HSE06 (289 atoms): 3,696 s on 60 vCPUs (Intel Xeon).", "single point with HSE06 (289 atoms): 259 s on one H100.", "single point with LAK, 2 runs (288 to 289 atoms): 827 to 1,253 s each on 32 vCPUs (AMD EPYC, AMD EPYC 9755)."]}